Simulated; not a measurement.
{"material": "amorphous In₆₈Zn₃₂ oxide", "family": "amorphous oxide semiconductors", "design": {"base": "In", "second": "Zn", "second_percent": 32, "third": null, "third_percent": 0, "fourth": null, "fourth_percent": 0}, "nominal_atomic_percent": {"In": 29.06, "O": 57.26, "Zn": 13.68}, "method": "One cell of this glass, which learned potentials quenched from the melt and DFT then relaxed. One cell's values scatter about the glass's. Springs kept the hot anions from pairing. So fast a quench leaves more disorder than a real glass has, and the composition may really crystallise or unmix. VASP then calculated the cells in r²SCAN+rVV10 at one k-point, without spin. A cell counts as relaxed if no force is over 0.15 eV/Å. A learned potential proposes how the ions follow a strain or a field, and directions in which it slides are pinned. That can leave one cell's modulus a fifth too high. The moduli are Voigt's averages, an upper bound. Neighbours are counted within 1.32 times the cation's usual distance to its three nearest anions, and their means are over the cations. The mean bond length averages each kind of bond's median. The formation energy is from the elements' crystals and molecules, whose runs had their own cutoff and k-meshes, with no correction. The electrons' responses are plain r²SCAN's. ε∞ is from our DFT code, by perturbation theory on a 3×3×3 mesh, with the cells as VASP had relaxed them. The ions' part of κ is VASP's, with Born charges from a finite field at one k-point. The spectrum is VASP's, of independent electrons on a 3×3×3 mesh, with the empty bands raised by HSE06's shift. Tauc's line is fitted where α is 30,000 to 200,000 per cm, and no gap is given where it ends well below the cells' lowest transitions. The index is at 633 nm, from our DFT code's ε∞, with that spectrum's dispersion.", "check_against_measurements": {"summary": "Against measurements on dense films and bulk glasses of oxides and oxynitrides, this method's mean error, and its root-mean-square error in a change, were: density 1% low and 5% (45 cases); Young's modulus 18% low and 21% (29 cases); index 1% high and 3% (34 cases); dielectric constant κ 3% low and 37% (76 cases); Tauc gap 13% low and 23% (31 cases, and 1 with no value). Over amorphous materials of all sorts, they were 1% high and 2% for 50 bond lengths, and 1% high and 13% for 53 coordination numbers. No formation energy or thermal conductivity was compared. Those cases had ε∞ from VASP's finite field at one k-point, so the index and κ with our DFT code's ε∞ haven't been compared with measurements.", "properties": {"density": {"bar": "met", "least_change_taken_as_resolved": "12%"}, "Young's modulus": {"bar": "missed, with an error in a change of 21% (23% among films), against a bar of 11% and 64% for predicting no change", "least_change_taken_as_resolved": "26%"}, "refractive index": {"bar": "missed, with an error in a change of 4.1% among films, against a bar of 3.5% and 19% for predicting no change", "least_change_taken_as_resolved": "7%"}, "dielectric constant κ": {"bar": "missed, with an error in a change of 37% (45% among films), against a bar of 15% and 90% for predicting no change", "least_change_taken_as_resolved": "57%"}, "mean bond length": {"bar": "missed, with an error in a change of 2.7% among films, against a bar of 2% and 22% for predicting no change", "least_change_taken_as_resolved": "4%"}, "mean coordination number": {"bar": "missed, with an error in a change of 13% (15% among films), against a bar of 10% and 69% for predicting no change", "least_change_taken_as_resolved": "17%"}}}, "atoms_in_the_cell": {"In": 30, "O": 59, "Zn": 14}, "density_g_per_cm3": 6.619, "youngs_modulus_gpa": 115.757, "mean_coordination": 5.273, "mean_bond_length_angstrom": 2.121, "formation_energy_ev_per_atom": -1.711, "static_dielectric_constant": 15.178, "refractive_index": 2.208, "bulk_modulus_gpa": 110.896, "shear_modulus_gpa": 43.648, "electronic_dielectric_constant": 4.533, "hse06_gap_between_levels_at_gamma_ev": 2.046, "failures": [], "structure_from_the_learned_potential": {"cubic_cell_side_angstrom": 11.035, "positions_angstrom": {"In": [[0.209, 7.819, 10.626], [9.728, 10.991, 9.334], [5.454, 6.542, 10.194], [6.393, 9.587, 4.303], [8.456, 9.863, 1.461], [2.821, 10.991, 10.279], [8.108, 8.221, 9.419], [10.988, 5.637, 5.202], [4.253, 0.872, 5.014], [8.301, 5.416, 0.13], [2.748, 5.03, 3.721], [7.805, 5.294, 7.25], [2.734, 8.203, 8.581], [3.035, 8.317, 4.747], [5.965, 7.176, 2.437], [7.465, 1.547, 3.783], [8.413, 4.546, 3.274], [5.708, 4.208, 5.038], [7.095, 0.392, 6.911], [10.191, 10.623, 5.053], [1.682, 0.264, 6.973], [5.727, 8.372, 7.175], [2.26, 3.346, 7.027], [0.628, 2.235, 10.228], [0.58, 4.558, 1.396], [3.371, 8.832, 1.365], [5.149, 4.233, 1.791], [10.911, 5.292, 8.555], [0.38, 2.226, 3.663], [0.082, 7.801, 2.911]], "O": [[7.629, 5.086, 5.192], [6.958, 6.837, 8.3], [6.459, 3.301, 3.298], [8.866, 1.154, 7.78], [7.003, 9.727, 8.218], [9.703, 6.389, 9.938], [6.878, 7.912, 5.471], [5.051, 2.287, 0.994], [0.213, 1.43, 5.617], [2.157, 8.722, 10.638], [8.095, 10.958, 5.031], [9.261, 3.95, 7.93], [7.011, 5.44, 1.872], [5.419, 10.314, 6.069], [2.649, 10.365, 5.242], [2.844, 10.266, 8.342], [2.569, 10.948, 1.407], [1.939, 8.854, 2.944], [1.654, 6.702, 4.502], [9.274, 2.682, 3.777], [4.822, 10.424, 0.044], [3.53, 4.311, 5.529], [0.742, 4.289, 3.653], [2.739, 2.107, 10.54], [0.894, 4.356, 10.252], [7.235, 7.29, 0.013], [5.633, 0.353, 3.395], [6.153, 1.546, 8.889], [7.448, 8.645, 2.739], [10.388, 9.07, 1.236], [9.667, 6.229, 3.685], [4.513, 7.182, 0.959], [5.727, 4.47, 7.192], [8.027, 10.204, 10.515], [11.019, 10.045, 6.913], [10.113, 8.644, 4.522], [6.084, 1.999, 5.751], [3.486, 1.693, 6.84], [0.469, 2.362, 1.452], [10.02, 8.935, 9.165], [7.302, 4.028, 10.006], [3.032, 4.718, 8.366], [4.808, 5.555, 3.484], [2.856, 4.16, 1.783], [9.74, 6.633, 6.706], [0.501, 4.366, 6.707], [0.572, 0.092, 10.391], [0.054, 0.154, 3.156], [4.7, 8.019, 9.028], [0.904, 1.985, 8.117], [0.665, 6.611, 1.293], [8.143, 0.821, 1.902], [9.463, 4.204, 1.372], [3.772, 7.519, 6.576], [9.557, 1.872, 10.357], [4.754, 4.659, 10.707], [2.736, 1.69, 3.595], [0.963, 7.167, 8.506], [4.641, 8.614, 3.391]], "Zn": [[5.295, 0.492, 1.538], [9.385, 2.189, 1.283], [10.293, 2.468, 7.006], [4.067, 5.635, 7.047], [8.275, 2.648, 9.104], [0.487, 10.751, 1.267], [2.019, 10.836, 3.41], [5.19, 2.576, 7.516], [2.942, 4.133, 10.207], [8.634, 7.418, 4.971], [5.739, 2.908, 10.315], [2.905, 2.106, 1.579], [6.216, 10.702, 9.783], [10.667, 8.237, 7.382]]}}, "structure_relaxed_by_dft": {"cubic_cell_side_angstrom": 10.999, "positions_angstrom": {"In": [[0.218, 7.774, 10.609], [9.792, 10.928, 9.148], [5.455, 6.522, 10.143], [6.365, 9.572, 4.29], [8.43, 9.851, 1.415], [2.843, 10.943, 10.24], [8.091, 8.199, 9.396], [10.934, 5.635, 5.177], [4.211, 0.88, 5.001], [8.283, 5.385, 0.143], [2.727, 4.99, 3.707], [7.774, 5.283, 7.231], [2.732, 8.154, 8.556], [3.018, 8.289, 4.73], [5.966, 7.159, 2.436], [7.449, 1.557, 3.799], [8.391, 4.529, 3.285], [5.682, 4.197, 5.018], [7.039, 0.413, 6.894], [10.145, 10.606, 5.079], [1.67, 0.274, 6.967], [5.703, 8.355, 7.154], [2.232, 3.335, 6.993], [0.65, 2.211, 10.178], [0.579, 4.53, 1.388], [3.376, 8.789, 1.361], [5.134, 4.227, 1.773], [10.885, 5.266, 8.518], [0.338, 2.213, 3.64], [0.073, 7.799, 2.92]], "O": [[7.584, 5.112, 5.173], [6.927, 6.816, 8.29], [6.445, 3.296, 3.276], [8.827, 1.171, 7.69], [7.014, 9.691, 8.161], [9.685, 6.334, 9.923], [6.827, 7.879, 5.44], [5.024, 2.272, 0.999], [0.258, 1.416, 5.593], [2.166, 8.659, 10.609], [8.055, 10.903, 5.022], [9.223, 3.947, 7.895], [7.002, 5.426, 1.872], [5.372, 10.29, 6.052], [2.596, 10.321, 5.24], [2.831, 10.214, 8.305], [2.584, 10.933, 1.405], [1.933, 8.821, 2.92], [1.653, 6.67, 4.497], [9.237, 2.71, 3.975], [4.833, 10.361, 0.048], [3.516, 4.276, 5.509], [0.713, 4.274, 3.63], [2.761, 2.095, 10.462], [0.885, 4.334, 10.22], [7.229, 7.278, 0.032], [5.61, 0.37, 3.4], [6.131, 1.528, 8.844], [7.436, 8.65, 2.727], [10.354, 9.032, 1.245], [9.619, 6.247, 3.655], [4.515, 7.136, 0.954], [5.701, 4.471, 7.18], [8.045, 10.208, 10.438], [10.883, 10.104, 7.031], [10.168, 8.602, 4.639], [6.056, 2.015, 5.724], [3.47, 1.687, 6.84], [0.469, 2.324, 1.434], [10.011, 8.859, 9.165], [7.293, 3.981, 9.999], [2.975, 4.729, 8.33], [4.782, 5.542, 3.474], [2.84, 4.141, 1.758], [9.69, 6.609, 6.7], [0.482, 4.341, 6.654], [0.609, 0.063, 10.327], [0.024, 0.134, 3.151], [4.698, 8.03, 9.016], [0.869, 1.991, 8.077], [0.659, 6.579, 1.313], [8.133, 0.843, 1.919], [9.427, 4.144, 1.396], [3.761, 7.496, 6.555], [9.558, 1.821, 10.258], [4.751, 4.641, 10.657], [2.71, 1.705, 3.605], [0.964, 7.132, 8.439], [4.626, 8.596, 3.371]], "Zn": [[5.281, 0.478, 1.543], [9.325, 2.16, 1.173], [10.229, 2.493, 6.91], [4.044, 5.623, 7.022], [8.258, 2.62, 9.052], [0.484, 10.727, 1.248], [2.001, 10.798, 3.393], [5.154, 2.591, 7.501], [2.94, 4.127, 10.173], [8.598, 7.407, 4.976], [5.715, 2.876, 10.28], [2.891, 2.086, 1.573], [6.225, 10.654, 9.75], [10.63, 8.22, 7.344]]}}, "run_times": ["r²SCAN response to a field in our DFT code, 4 runs (103 atoms): 30 to 35 s each on one H100."]}